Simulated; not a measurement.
{"series": "Loss of SH from La(SH)Z2 as a radical, in the gas", "what_changes": "the ligand Z, which stays", "about": "These values are gathered from the members' own records, and the series may have further members that aren't given here. A pair of members is compared in the methods that have both. The methods disagree on it if two put it in opposite orders, each by more than any stated margin, and it's otherwise too close to tell if one is within that margin. Signs are counted likewise. A percentage is null where the mean size is within the margin. Agreement between methods doesn't show that they're right.", "quantities": [{"quantity": "the reaction's enthalpy at 298 K, in kJ/mol", "methods_and_checks": ["Single points, in Gaussian bases, on PBE0-D3(BJ) structures, with shared vibrational and spin–orbit terms. CCSD(T) is in a triple-zeta basis, with MP2's correction to quadruple zeta. A member may never have been made. The check that follows covers only the members that are marked as within it. On 30 measured transition metals' bond enthalpies (nearly all to F, Cl or methyl, and none of them to Zr or Hf), ωB97M-V is off by a mean of 18 kJ/mol (4.8%), and passes the marks that were set beforehand."], "members": [{"member": "LaCp2(SH) (Z = Cp)", "note": "CCSD(T) is unsure for LaCp2, whose T1 diagnostic is 0.070.", "ωB97M-V": 405.0, "PBE0-D3(BJ)": 388.8, "r²SCAN-D4": 385.4, "ωB97M(2)": 395.7, "CCSD(T)": 400.2}, {"member": "LaCl2(SH) (Z = Cl)", "ωB97M-V": 398.7, "PBE0-D3(BJ)": 387.4, "r²SCAN-D4": 385.7, "ωB97M(2)": 388.2, "CCSD(T)": 384.4}, {"member": "La(SH)3 (Z = SH, sulfanyl)", "ωB97M-V": 401.7, "PBE0-D3(BJ)": 388.1, "r²SCAN-D4": 385.0, "ωB97M(2)": 391.1, "CCSD(T)": 386.4}], "agreement": {"margin": 4.0, "all methods": {"on_each_member's_sign": {"agree": 3, "disagree": 0}, "on_each_pair's_order": {"agree": 0, "disagree": 0, "too_close_to_tell": 3}}, "PBE0-D3(BJ) against ωB97M-V": {"on_each_member's_sign": {"agree": 3, "disagree": 0}, "on_each_pair's_order": {"agree": 0, "disagree": 0, "too_close_to_tell": 3}, "mean_difference": -13.7, "mean_absolute_difference_as_percent_of_the_mean_size": 3.4, "mean_absolute_difference_in_changes_between_members_as_percent_of_their_mean_size": 77.8}, "r²SCAN-D4 against ωB97M-V": {"on_each_member's_sign": {"agree": 3, "disagree": 0}, "on_each_pair's_order": {"agree": 0, "disagree": 0, "too_close_to_tell": 3}, "mean_difference": -16.4, "mean_absolute_difference_as_percent_of_the_mean_size": 4.1, "mean_absolute_difference_in_changes_between_members_as_percent_of_their_mean_size": 104.8}, "ωB97M(2) against ωB97M-V": {"on_each_member's_sign": {"agree": 3, "disagree": 0}, "on_each_pair's_order": {"agree": 1, "disagree": 0, "too_close_to_tell": 2}, "mean_difference": -10.1, "mean_absolute_difference_as_percent_of_the_mean_size": 2.5, "mean_absolute_difference_in_changes_between_members_as_percent_of_their_mean_size": 20.6}, "CCSD(T) against ωB97M-V": {"on_each_member's_sign": {"agree": 3, "disagree": 0}, "on_each_pair's_order": {"agree": 1, "disagree": 0, "too_close_to_tell": 2}, "mean_difference": -11.5, "mean_absolute_difference_as_percent_of_the_mean_size": 2.9, "mean_absolute_difference_in_changes_between_members_as_percent_of_their_mean_size": 166.7}}}, {"quantity": "the length of the bond that breaks, in Å", "methods_and_checks": ["Relaxed in PBE0-D3(BJ), in the DFT code. On 33 measured gas-phase bond lengths, PBE0-D3(BJ) is off by a mean of 0.009 Å (0.5%), and passes the marks that were set beforehand."], "members": [{"member": "LaCp2(SH) (Z = Cp)", "PBE0-D3(BJ)": 2.733}, {"member": "LaCl2(SH) (Z = Cl)", "PBE0-D3(BJ)": 2.675}, {"member": "La(SH)3 (Z = SH, sulfanyl)", "PBE0-D3(BJ)": 2.685}]}]}